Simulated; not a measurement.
{"formula": "EuMoON2", "space_group": "P1", "property": "electric field gradients and quadrupole couplings", "method": {"name": "r²SCAN", "program": "dft", "known_error": "In our tests on 74 crystals, none a known magnet or with a U, 83 quadrupole couplings lay typically 10% from the measured ones, but small ones can be far off, and in four salts with nearly degenerate d orbitals Fe's Mössbauer splittings were mostly 1.6 to 3 times too large."}, "notes": ["The gradients are for atoms at rest. Vzz is the tensor's principal value of largest size. A coupling is the size of eQVzz/h, for the isotope's tabulated quadrupole moment Q (Stone, IAEA, INDC(NDS)-0833, 2021). A site's number counts its element's sites in the structure's order.", "Spin–orbit coupling is left out, which can move the gradients at and beside Eu. In our tests it moved some heavy elements' by next to nothing, and Bi's in Bi₂Se₃ by over half.", "The gradients are those of the magnetic state, whose order, uneven filling of the orbitals or slight distortion can give a site a gradient or an asymmetry that the structure's symmetry forbids. Where it makes a site's atoms differ, the largest is given. An NQR line leaves out the hyperfine field of that order, which would split it.", "The remaining notes are on the crystal's structure and ground state.", "r²SCAN puts Eu's filled 4f levels too high, which narrows the gap of a compound of divalent Eu or closes it, and its volume can be 5% too small.", "r²SCAN can choose the wrong magnetic order in a metal."], "caution": "Some of these results are doubtful; see the notes after them.", "values": {"sites": {"Eu1": {"Vzz_1e21_V_per_m2": null}, "Eu2": {"Vzz_1e21_V_per_m2": null}, "Eu3": {"Vzz_1e21_V_per_m2": null}, "Eu4": {"Vzz_1e21_V_per_m2": null}, "Mo1": {"Vzz_1e21_V_per_m2": 6.36, "asymmetry": 0.25, "isotope": "95Mo", "quadrupole_coupling_size_MHz": 3.38, "highest_NQR_line_MHz": 1.0}, "Mo2": {"Vzz_1e21_V_per_m2": -7.17, "asymmetry": 0.73, "isotope": "95Mo", "quadrupole_coupling_size_MHz": 3.82, "highest_NQR_line_MHz": 1.05}, "Mo3": {"Vzz_1e21_V_per_m2": 7.17, "asymmetry": 0.79, "isotope": "95Mo", "quadrupole_coupling_size_MHz": 3.82, "highest_NQR_line_MHz": 1.05}, "Mo4": {"Vzz_1e21_V_per_m2": 2.55, "asymmetry": 0.83, "isotope": "95Mo", "quadrupole_coupling_size_MHz": 1.36, "highest_NQR_line_MHz": 0.369}, "O1": {"Vzz_1e21_V_per_m2": 4.62, "asymmetry": 0.1, "isotope": "17O", "quadrupole_coupling_size_MHz": 2.86, "highest_NQR_line_MHz": 0.855}, "O2": {"Vzz_1e21_V_per_m2": 4.15, "asymmetry": 0.19, "isotope": "17O", "quadrupole_coupling_size_MHz": 2.57, "highest_NQR_line_MHz": 0.766}, "O3": {"Vzz_1e21_V_per_m2": 4.96, "asymmetry": 0.06, "isotope": "17O", "quadrupole_coupling_size_MHz": 3.07, "highest_NQR_line_MHz": 0.921}, "O4": {"Vzz_1e21_V_per_m2": 3.6, "asymmetry": 0.74, "isotope": "17O", "quadrupole_coupling_size_MHz": 2.23, "highest_NQR_line_MHz": 0.615}, "N1": {"Vzz_1e21_V_per_m2": 2.78, "asymmetry": 0.26, "Vzz_axis": "at 90° to its shortest bond (to Mo)", "isotope": "14N", "quadrupole_coupling_size_MHz": 1.37, "highest_NQR_line_MHz": 1.12}, "N2": {"Vzz_1e21_V_per_m2": -1.95, "asymmetry": 0.38, "Vzz_axis": "towards a neighbouring Mo", "isotope": "14N", "quadrupole_coupling_size_MHz": 0.965, "highest_NQR_line_MHz": 0.815}, "N3": {"Vzz_1e21_V_per_m2": -2.8, "asymmetry": 0.6, "Vzz_axis": "towards a neighbouring Mo", "isotope": "14N", "quadrupole_coupling_size_MHz": 1.39, "highest_NQR_line_MHz": 1.25}, "N4": {"Vzz_1e21_V_per_m2": -3.42, "asymmetry": 0.25, "Vzz_axis": "towards a neighbouring Mo", "isotope": "14N", "quadrupole_coupling_size_MHz": 1.69, "highest_NQR_line_MHz": 1.37}, "N5": {"Vzz_1e21_V_per_m2": -3.82, "asymmetry": 0.39, "Vzz_axis": "towards a neighbouring Mo", "isotope": "14N", "quadrupole_coupling_size_MHz": 1.89, "highest_NQR_line_MHz": 1.6}, "N6": {"Vzz_1e21_V_per_m2": 1.99, "asymmetry": 0.88, "Vzz_axis": "at 89° to its shortest bond (to Mo)", "isotope": "14N", "quadrupole_coupling_size_MHz": 0.982, "highest_NQR_line_MHz": 0.952}, "N7": {"Vzz_1e21_V_per_m2": -1.81, "asymmetry": 0.56, "Vzz_axis": "towards a neighbouring Mo", "isotope": "14N", "quadrupole_coupling_size_MHz": 0.893, "highest_NQR_line_MHz": 0.796}, "N8": {"Vzz_1e21_V_per_m2": -1.75, "asymmetry": 0.48, "Vzz_axis": "at 16° to its shortest bond (to Mo)", "isotope": "14N", "quadrupole_coupling_size_MHz": 0.864, "highest_NQR_line_MHz": 0.752}}}, "structure": {"cell": {"a": 5.584, "b": 5.607, "c": 9.704, "alpha": 73.79, "beta": 73.92, "gamma": 60.57}, "sites": [["Eu", "1a", 0, 0, 0], ["Eu", "1a", 0.2624, 0.2259, 0.257], ["Eu", "1a", 0.4945, 0.5103, 0.5065], ["Eu", "1a", 0.7488, 0.7642, 0.735], ["Mo", "1a", 0.1054, 0.1531, 0.6325], ["Mo", "1a", 0.3638, 0.3853, 0.8728], ["Mo", "1a", 0.6483, 0.6189, 0.1145], ["Mo", "1a", 0.9011, 0.8449, 0.3612], ["O", "1a", 0.0356, 0.9098, 0.5312], ["O", "1a", 0.513, -0.0675, 0.5248], ["O", "1a", 0.5398, 0.3785, 0.0432], ["O", "1a", 0.7364, 0.2491, 0.308], ["N", "1a", 0.0314, 0.4171, 0.0296], ["N", "1a", 0.2382, 0.2817, 0.7411], ["N", "1a", 0.2419, 0.7563, 0.2473], ["N", "1a", 0.26, 0.7397, 0.7915], ["N", "1a", 0.5323, 0.9161, 0.9804], ["N", "1a", 0.7393, 0.7817, 0.2405], ["N", "1a", 0.7555, 0.2419, 0.7533], ["N", "1a", 1.0132, 0.4573, 0.484]], "relaxed_in": "r²SCAN", "starting_structure": "a calculated one from the Open Quantum Materials Database"}, "ground_state": {"method": "r²SCAN", "program": "dft", "energy_above_hull_meV_per_atom": 0, "magnetic_order": "ferromagnetic", "kind_of_order_is_decided_in_this_method": false}, "notes_on_the_results": {"notes": ["In 10²¹ V/m², Vzz comes out as −10.7 (asymmetry 0.74) at Eu1, −7.0 (asymmetry 0.22) at Eu2, −13.5 (asymmetry 0.59) at Eu3 and −11.9 (asymmetry 0.85) at Eu4. That isn't given as a value, since the f shell isn't half full, and this calculation can't be relied on for which of its orbitals are filled.", "By Löwdin's projections, N3's p orbital along the axis of Vzz holds 1.39 electrons, and the two across it 1.32 each on average; N4's p orbital along the axis of Vzz holds 1.39 electrons, and the two across it 1.30 each on average; N5's p orbital along the axis of Vzz holds 1.39 electrons, and the two across it 1.28 each on average. These counts move charge from anions to cations, so they compare only between sites with like neighbours, and to about 0.03 electron. In our tests an imbalance of under 0.2 electron followed the gradient poorly.", "At Mo1, Mo2, Mo3, Mo4, O1, O2, O3 and O4, a coarser mesh of k-points may change the gradient by up to a quarter, or by 0.04 × 10²¹ V/m² where it is small.", "Where the asymmetry is near 1, Vzz's sign and axis say little.", "The remaining notes are on the crystal's structure and ground state.", "The crystal's relaxation moved far from the starting structure.", "The magnetic order is undecided, since the lowest states are too close to rank with confidence."]}, "run_times": {"this_property": ["r²SCAN single point with electric field gradients, 2 runs (20 atoms, spin-polarised): 14 min (405 k-points) and 19 min (792 k-points) on 16 vCPUs (Intel Xeon).", "r²SCAN single point (20 atoms, 432 k-points, spin-polarised): 13 min on 16 vCPUs (Intel Xeon).", "Together these used 12 vCPU-hours."]}}